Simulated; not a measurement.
{"material": "TiSb on 6H-SiC(0001)", "family": "contacts to silicon carbide", "design": {"semiconductor": "6H-SiC", "face": "(0001)", "contact": "TiSb"}, "name": "TiSb on 6H-SiC(0001)", "semiconductor": "6H-SiC", "semiconductor_face": "(0001)", "contact": "TiSb", "contact_structure": "relaxed from COD 1531830", "contact_space_group": "P6_3/mmc", "spin": "none, so any magnetic order is left out", "terminating_element": null, "segregated_element": null, "method": "Periodic cells of alternating semiconductor and contact, each with two interfaces and its own orientation of the contact, which takes the strain. The learned potential PET-MAD chose each cell's endings and arrangement. Our DFT code then relaxed all but the semiconductor's middle in r²SCAN (PAW, 480 eV). A barrier joins r²SCAN's Fermi level to the bulk's HSE06 band edges through the electrostatic potential in that middle, with spin–orbit coupling in the valence edge. It is the named face's, and the interface energy is the mean of that face's and the opposite one's. The interface energy is against the bulk semiconductor and the strained contact, whose strain energy is the learned potential's, at the chemical potentials given, which are in the middle of any range that is left free, and against the pure element for any added atoms. That with no reservoir has each cell at the potentials that favour it least, of those that the two crystals allow. A relaxation has settled once its forces are under 0.12 eV/Å and the next step promises under 0.03 eV, or once they are under 0.35 eV/Å and two steps have gained under 0.03 eV.", "check_against_measurements": {"summary": "This method failed its comparison with measurements on such contacts. Against 8 published barriers of cleanly laid or reacted contacts on bare 6H-SiC, it was 0.39 eV off (root mean square), and 0.18 eV too high on average. Seven more, on oxygen-covered 3C-SiC, were 0.71 eV too low. Over all 15, the difference between two contacts was 0.51 eV off, which is worse than the 0.41 eV of predicting none, and had the right sign in only 12 of 23 pairs that differ by 0.2 eV or more. Most compounds, and interface energies, are unchecked. The calculated gaps are 0.11 to 0.14 eV under the measured ones in Hara's thesis (Kyoto University). So these values are this method's, and aren't known to be a real contact's.", "properties": {}}, "notes": ["with one cell, the barrier is that of the arrangement found, and another search could give a different one", "on this polar face the barrier is rough, as the potential's slope in the semiconductor's middle is followed in a straight line to the face", "every interface is clean and at 0 K; the search lets the outer 3 to 4 Å of each crystal mix, which for a reactive metal can take up most or all of the contact, as that may be only 11 Å thick", "the search is short and can miss the lowest arrangement, and the barriers have no image lowering or band bending", "the k-mesh is shifted to leave out the zone's centre, so states at a band's very edge aren't sampled; a negative barrier means that the Fermi level lies in the band, and its size is rough", "VASP supplied the band edges' small steps from the k-mesh to the true extrema, and the spin–orbit shift", "the search could add or remove outer atoms, so the element that meets the contact needn't be the one that usually ends this face"], "electron_barrier_eV": 0.62, "hole_barrier_eV": 2.29, "hse06_band_gap_eV": 2.91, "interface_energy_J_per_m2": 1.44, "interface_energy_with_no_reservoir_J_per_m2": 2.0, "values_are": "means over the cells", "cells_without_a_result": 0, "barrier_standard_error_eV": 0.27, "barrier_standard_error_is": "from the 0.27 eV by which such a contact's cells usually scatter", "chemical_potentials_against_the_elements_eV": {"Si": -0.36, "C": -0.36, "Ti": -0.58, "Sb": -0.58}, "cells": [{"contact_face": "(0001)", "contact_strains_percent": [0.3, 0.3], "area_angstrom2": 57.4, "formula": "C63Sb16Si63Ti23", "electron_barrier_eV": 0.62, "hole_barrier_eV": 2.29, "interface_energy_J_per_m2": 1.44, "rough_electron_barrier_at_the_opposite_face_eV": 0.87, "k_mesh": [4, 4, 1], "largest_force_eV_per_angstrom": 0.069, "relaxation_settled": true, "thickest_mixed_layer_angstrom": 0.0, "contact_atoms": 39, "contact_atoms_over_3.6_angstrom_from_the_semiconductors": 23, "structure_from_the_learned_potential": {"lattice_angstrom": [[-1.538, 7.993, 0.0], [-6.153, -5.329, 0.0], [-0.681, -4.041, 36.793]], "species": ["Ti", "Ti", "Ti", "Ti", "Sb", "Sb", "Sb", "Sb", "Ti", "Ti", "Ti", "Ti", "Ti", "C", "C", "C", "C", "C", "C", "C", "Si", "Si", "Si", "Si", "Si", "Si", "Si", "C", "C", "C", "C", "C", "C", "C", "Si", "Si", "Si", "Si", "Si", "Si", "Si", "C", "C", "C", "C", "C", "C", "C", "Si", "Si", "Si", "Si", "Si", "Si", "Si", "C", "C", "C", "C", "C", "C", "C", "Si", "Si", "Si", "Si", "Si", "Si", "Si", "C", "C", "C", "C", "C", "C", "C", "Si", "Si", "Si", "Si", "Si", "Si", "Si", "C", "C", "C", "C", "C", "C", "C", "Si", "Si", "Si", "Si", "Si", "Si", "Si", "C", "C", "C", "C", "C", "C", "C", "Si", "Si", "Si", "Si", "Si", "Si", "Si", "C", "C", "C", "C", "C", "C", "C", "Si", "Si", "Si", "Si", "Si", "Si", "Si", "C", "C", "C", "C", "C", "C", "C", "Si", "Si", "Si", "Si", "Si", "Si", "Si", "Ti", "Ti", "Ti", "Ti", "Ti", "Ti", "Sb", "Sb", "Sb", "Sb", "Ti", "Ti", "Ti", "Ti", "Sb", "Sb", "Sb", "Sb", "Ti", "Ti", "Ti", "Ti", "Sb", "Sb", "Sb", "Sb"], "cartesian_positions_angstrom": [[-5.609, 2.825, -15.07], [-1.523, 1.638, -15.135], [-2.41, 6.11, -15.071], [-4.611, -0.676, -15.045], [-3.14, 3.594, -13.938], [-6.384, 0.731, -13.386], [-2.393, -0.234, -13.366], [-5.34, -3.136, -13.62], [-4.674, -0.956, -12.106], [-7.682, 2.704, -11.931], [-4.716, 2.524, -11.894], [-3.068, 5.464, -11.884], [-1.421, 2.628, -11.901], [-3.078, 3.555, -10.477], [-6.132, -1.751, -10.426], [-3.116, -1.778, -10.436], [-4.602, 0.843, -10.435], [-1.448, 0.966, -10.395], [-1.648, 6.262, -10.394], [-6.131, 3.441, -10.414], [-4.655, 4.433, -9.794], [-3.05, 1.746, -9.793], [-1.52, 4.477, -9.788], [-1.61, -0.809, -9.743], [-6.188, 1.679, -9.742], [-6.054, -3.532, -9.741], [-4.611, -0.894, -9.673], [-4.617, 4.432, -7.894], [-3.072, 1.778, -7.893], [-1.545, 4.445, -7.89], [-1.559, -0.87, -7.859], [-6.162, 1.752, -7.86], [-6.127, -3.549, -7.857], [-4.616, -0.889, -7.824], [-4.616, 2.658, -7.251], [-1.533, 2.666, -7.252], [-3.085, 5.331, -7.251], [-6.155, -5.331, -7.23], [-3.079, 0.014, -7.212], [-4.602, -2.672, -7.213], [-6.166, -0.009, -7.214], [-4.61, -2.666, -5.335], [-6.158, -0.005, -5.336], [-3.08, 0.006, -5.335], [-4.615, 2.662, -5.357], [-0.001, -0.0, -5.345], [-1.538, 2.666, -5.358], [-3.08, 5.328, -5.357], [-6.154, -3.552, -4.717], [-1.544, 4.44, -4.717], [-4.616, -0.888, -4.71], [-6.153, 1.776, -4.717], [-1.539, -0.889, -4.717], [-3.076, 1.78, -4.717], [-4.613, 4.437, -4.716], [-6.153, -3.553, -2.831], [-1.538, 4.441, -2.831], [-4.615, -0.888, -2.831], [-6.153, 1.776, -2.831], [-1.538, -0.888, -2.831], [-3.077, 1.776, -2.831], [-4.615, 4.441, -2.831], [-1.538, 0.888, -2.204], [-3.077, 3.553, -2.204], [-6.153, -1.776, -2.204], [-1.538, 6.217, -2.204], [-3.077, -1.776, -2.204], [-4.615, 0.888, -2.204], [-6.153, 3.553, -2.204], [-1.538, 0.888, -0.317], [-3.077, 3.553, -0.317], [-6.153, -1.776, -0.317], [-1.538, 6.217, -0.317], [-3.077, -1.776, -0.317], [-4.615, 0.888, -0.317], [-6.153, 3.553, -0.317], [-4.615, -2.664, 0.314], [-6.153, 0.0, 0.314], [-3.077, 0.0, 0.314], [-4.615, 2.664, 0.314], [0.0, 0.0, 0.314], [-1.538, 2.664, 0.314], [-3.077, 5.329, 0.314], [-4.615, -2.664, 2.206], [-6.153, 0.0, 2.206], [-3.077, 0.0, 2.206], [-4.615, 2.664, 2.206], [0.0, 0.0, 2.206], [-1.538, 2.664, 2.206], [-3.077, 5.329, 2.206], [-1.538, 0.888, 2.831], [-3.077, 3.553, 2.831], [-6.153, -1.776, 2.831], [-1.538, 6.217, 2.831], [-3.077, -1.776, 2.831], [-4.615, 0.888, 2.831], [-6.153, 3.553, 2.831], [-1.541, 0.888, 4.724], [-3.074, 3.552, 4.724], [-6.154, -1.775, 4.726], [-1.539, 6.218, 4.73], [-3.077, -1.775, 4.725], [-4.615, 0.892, 4.723], [-6.153, 3.554, 4.726], [-6.157, -3.554, 5.341], [-1.539, 4.441, 5.348], [-4.616, -0.883, 5.341], [-6.152, 1.777, 5.348], [-1.54, -0.887, 5.348], [-3.077, 1.777, 5.345], [-4.612, 4.44, 5.341], [-6.155, -3.557, 7.235], [-4.609, 4.442, 7.235], [-4.617, -0.883, 7.234], [-3.076, 1.778, 7.247], [-1.543, 4.438, 7.253], [-1.539, -0.881, 7.252], [-6.148, 1.774, 7.252], [-4.615, -2.663, 7.835], [-3.085, 0.004, 7.865], [-1.535, 2.657, 7.866], [-4.61, 2.672, 7.865], [-6.156, -0.006, 7.869], [-7.683, 2.665, 7.868], [-3.081, 5.337, 7.87], [-4.617, -2.662, 9.709], [-6.169, -0.02, 9.777], [-7.668, 2.663, 9.774], [-3.091, 5.353, 9.778], [-3.101, 0.01, 9.777], [-1.538, 2.644, 9.778], [-4.602, 2.678, 9.778], [-4.632, -0.929, 10.373], [-4.647, 4.475, 10.37], [-6.109, -3.546, 10.367], [-6.121, 1.757, 10.375], [-1.572, 4.421, 10.373], [-1.541, -0.843, 10.372], [-3.08, 1.778, 10.383], [-6.24, -0.175, 12.277], [-3.191, 5.504, 12.262], [-7.496, 2.68, 12.271], [-3.267, -0.003, 12.335], [-4.528, 2.846, 12.345], [-1.421, 2.484, 12.33], [-4.604, -2.686, 13.258], [-1.451, -0.056, 14.357], [-5.435, 1.254, 14.366], [-2.258, 4.133, 14.306], [-5.881, -1.325, 15.432], [-5.21, -4.473, 15.442], [-2.746, -2.397, 15.43], [-3.027, 1.868, 15.583], [-4.619, 3.575, 17.28], [-1.52, 6.208, 16.833], [-3.842, -0.466, 17.054], [-0.722, 2.201, 17.273], [-6.986, 2.851, 18.638], [-3.675, 5.962, 18.602], [-6.138, -0.684, 18.602], [-3.142, 1.601, 18.636], [-4.574, -2.684, 19.991], [-1.538, 0.027, 20.32], [-5.401, 1.273, 20.341], [-2.294, 3.964, 19.973]]}, "structure_relaxed_in_r2scan": {"lattice_angstrom": [[-1.538, 7.993, 0.0], [-6.153, -5.329, 0.0], [-0.716, -4.034, 36.857]], "species": ["Ti", "Ti", "Ti", "Ti", "Sb", "Sb", "Sb", "Sb", "Ti", "Ti", "Ti", "Ti", "Ti", "C", "C", "C", "C", "C", "C", "C", "Si", "Si", "Si", "Si", "Si", "Si", "Si", "C", "C", "C", "C", "C", "C", "C", "Si", "Si", "Si", "Si", "Si", "Si", "Si", "C", "C", "C", "C", "C", "C", "C", "Si", "Si", "Si", "Si", "Si", "Si", "Si", "C", "C", "C", "C", "C", "C", "C", "Si", "Si", "Si", "Si", "Si", "Si", "Si", "C", "C", "C", "C", "C", "C", "C", "Si", "Si", "Si", "Si", "Si", "Si", "Si", "C", "C", "C", "C", "C", "C", "C", "Si", "Si", "Si", "Si", "Si", "Si", "Si", "C", "C", "C", "C", "C", "C", "C", "Si", "Si", "Si", "Si", "Si", "Si", "Si", "C", "C", "C", "C", "C", "C", "C", "Si", "Si", "Si", "Si", "Si", "Si", "Si", "C", "C", "C", "C", "C", "C", "C", "Si", "Si", "Si", "Si", "Si", "Si", "Si", "Ti", "Ti", "Ti", "Ti", "Ti", "Ti", "Sb", "Sb", "Sb", "Sb", "Ti", "Ti", "Ti", "Ti", "Sb", "Sb", "Sb", "Sb", "Ti", "Ti", "Ti", "Ti", "Sb", "Sb", "Sb", "Sb"], "cartesian_positions_angstrom": [[-5.574, 2.963, -15.102], [-1.495, 1.651, -15.136], [-2.326, 6.028, -15.106], [-4.612, -0.782, -15.072], [-3.11, 3.581, -13.903], [-6.267, 0.816, -13.458], [-2.349, -0.344, -13.448], [-5.371, -3.117, -13.578], [-4.646, -0.913, -12.103], [-7.699, 2.679, -11.923], [-4.711, 2.537, -11.846], [-3.124, 5.46, -11.84], [-1.396, 2.651, -11.853], [-3.083, 3.554, -10.432], [-6.14, -1.754, -10.414], [-3.112, -1.775, -10.413], [-4.608, 0.856, -10.418], [-1.471, 0.947, -10.381], [-1.631, 6.252, -10.382], [-6.14, 3.465, -10.394], [-4.658, 4.43, -9.789], [-3.05, 1.747, -9.794], [-1.532, 4.48, -9.791], [-1.594, -0.814, -9.746], [-6.197, 1.698, -9.75], [-6.07, -3.547, -9.747], [-4.617, -0.891, -9.686], [-4.618, 4.434, -7.886], [-3.075, 1.78, -7.889], [-1.546, 4.444, -7.888], [-1.557, -0.872, -7.858], [-6.162, 1.756, -7.862], [-6.134, -3.548, -7.86], [-4.617, -0.888, -7.832], [-4.616, 2.66, -7.254], [-1.538, 2.667, -7.255], [-3.083, 5.33, -7.254], [-6.156, -5.329, -7.238], [-3.08, 0.014, -7.222], [-4.606, -2.671, -7.221], [-6.166, -0.007, -7.224], [-4.61, -2.665, -5.336], [-6.158, -0.004, -5.337], [-3.08, 0.005, -5.336], [-4.616, 2.662, -5.353], [-0.001, -0.0, -5.345], [-1.538, 2.665, -5.354], [-3.079, 5.33, -5.354], [-6.154, -3.552, -4.72], [-1.542, 4.44, -4.72], [-4.616, -0.888, -4.714], [-6.155, 1.776, -4.72], [-1.54, -0.888, -4.72], [-3.077, 1.78, -4.72], [-4.613, 4.438, -4.72], [-6.153, -3.553, -2.831], [-1.538, 4.441, -2.831], [-4.615, -0.888, -2.831], [-6.153, 1.776, -2.831], [-1.538, -0.888, -2.831], [-3.077, 1.776, -2.831], [-4.615, 4.441, -2.831], [-1.538, 0.888, -2.204], [-3.077, 3.553, -2.204], [-6.153, -1.776, -2.204], [-1.538, 6.217, -2.204], [-3.077, -1.776, -2.204], [-4.615, 0.888, -2.204], [-6.153, 3.553, -2.204], [-1.538, 0.888, -0.317], [-3.077, 3.553, -0.317], [-6.153, -1.776, -0.317], [-1.538, 6.217, -0.317], [-3.077, -1.776, -0.317], [-4.615, 0.888, -0.317], [-6.153, 3.553, -0.317], [-4.615, -2.664, 0.314], [-6.153, 0.0, 0.314], [-3.077, 0.0, 0.314], [-4.615, 2.664, 0.314], [0.0, 0.0, 0.314], [-1.538, 2.664, 0.314], [-3.077, 5.329, 0.314], [-4.615, -2.664, 2.206], [-6.153, 0.0, 2.206], [-3.077, 0.0, 2.206], [-4.615, 2.664, 2.206], [0.0, 0.0, 2.206], [-1.538, 2.664, 2.206], [-3.077, 5.329, 2.206], [-1.538, 0.888, 2.831], [-3.077, 3.553, 2.831], [-6.153, -1.776, 2.831], [-1.538, 6.217, 2.831], [-3.077, -1.776, 2.831], [-4.615, 0.888, 2.831], [-6.153, 3.553, 2.831], [-1.54, 0.887, 4.72], [-3.074, 3.552, 4.719], [-6.154, -1.775, 4.722], [-1.538, 6.218, 4.727], [-3.075, -1.776, 4.722], [-4.615, 0.891, 4.719], [-6.153, 3.552, 4.722], [-6.156, -3.555, 5.341], [-1.54, 4.44, 5.351], [-4.615, -0.884, 5.34], [-6.151, 1.776, 5.351], [-1.538, -0.886, 5.351], [-3.076, 1.777, 5.345], [-4.61, 4.439, 5.34], [-6.157, -3.557, 7.228], [-4.607, 4.441, 7.228], [-4.616, -0.881, 7.228], [-3.076, 1.777, 7.241], [-1.544, 4.439, 7.251], [-1.536, -0.881, 7.251], [-6.147, 1.773, 7.25], [-4.613, -2.664, 7.828], [-3.083, 0.004, 7.871], [-1.536, 2.658, 7.87], [-4.608, 2.67, 7.87], [-6.157, -0.01, 7.878], [-7.68, 2.666, 7.878], [-3.082, 5.339, 7.88], [-4.612, -2.664, 9.688], [-6.167, -0.031, 9.775], [-7.655, 2.668, 9.776], [-3.093, 5.359, 9.779], [-3.096, 0.009, 9.77], [-1.534, 2.643, 9.77], [-4.598, 2.679, 9.769], [-4.622, -0.94, 10.367], [-4.654, 4.474, 10.369], [-6.102, -3.532, 10.364], [-6.108, 1.746, 10.4], [-1.582, 4.417, 10.402], [-1.533, -0.832, 10.402], [-3.077, 1.778, 10.402], [-6.22, -0.174, 12.235], [-3.194, 5.484, 12.233], [-7.5, 2.694, 12.239], [-3.258, -0.003, 12.301], [-4.539, 2.818, 12.303], [-1.436, 2.512, 12.295], [-4.613, -2.694, 13.249], [-1.445, -0.11, 14.339], [-5.476, 1.269, 14.35], [-2.25, 4.13, 14.324], [-5.857, -1.314, 15.43], [-5.215, -4.453, 15.428], [-2.77, -2.374, 15.416], [-3.039, 1.804, 15.553], [-4.6, 3.545, 17.217], [-1.516, 6.212, 16.908], [-3.841, -0.465, 17.095], [-0.75, 2.193, 17.226], [-6.948, 2.949, 18.649], [-3.729, 5.871, 18.626], [-6.152, -0.759, 18.623], [-3.114, 1.662, 18.644], [-4.59, -2.676, 20.096], [-1.534, 0.004, 20.292], [-5.373, 1.297, 20.307], [-2.295, 3.968, 20.033]]}}], "notes_on_the_results": {"notes": ["the search could add or remove atoms at the chemical potentials given, as if from a reservoir, and the interface energy includes what that gained; had the two crystals been their only source, with pure elements left over, the same cells would give 2.00 J/m², or less if those elements reacted in turn"]}, "run_times": ["structure search with the learned potential PET-MAD (165 atoms): 815 s on 16 vCPUs (Intel Xeon).", "r²SCAN relaxation in our DFT code (165 atoms): 134 s on 16 vCPUs (Intel Xeon).", "r²SCAN single point in our DFT code (165 atoms): 612 s on 16 vCPUs (Intel Xeon)."]}